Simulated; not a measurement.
{"formula": "MgSc2S3", "space_group": "Pnma", "property": "band gap", "method": {"name": "HSE06, without phonons or spin–orbit coupling", "program": "dft", "known_error": "In our tests HSE06 closed several narrow gaps, of up to 0.3 eV, and an optical one of 0.75 eV. A zero can also be false where the real crystal has a lower symmetry."}, "notes": ["The calculation keeps the crystal's symmetry, so it could miss a gap that needs orbitals or charges to order, or atoms to pair."], "caution": "The crystal's structure or ground state is in some doubt; see the notes after the results.", "values": {"band_gap_eV": 0.0}, "structure": {"cell": {"a": 7.365, "b": 5.198, "c": 11.09}, "sites": [["Mg", "4c", 0.1218, 0.25, 0.0833], ["Sc", "4c", 0.1174, 0.25, 0.419], ["Sc", "4c", 0.1223, 0.25, 0.7458], ["S", "4c", 0.3655, 0.25, 0.9197], ["S", "4c", 0.3714, 0.25, 0.2498], ["S", "4c", 0.3789, 0.25, 0.5813]], "relaxed_in": "r²SCAN", "starting_structure": "a calculated one from the Alexandria database"}, "ground_state": {"method": "r²SCAN", "program": "dft", "energy_above_hull_meV_per_atom": 67, "band_gap_eV": 0.0, "magnetic_order": "none"}, "notes_on_the_results": {"notes": ["The remaining notes are on the crystal's structure and ground state.", "Another structure of this formula, one from OQMD in space group P-3m1, lies 44 meV per atom below the crystal."]}, "run_times": {"this_property": ["HSE06 single point with band energies (24 atoms, 54 k-points, bands at 8 k-points): 68 s on 32 vCPUs (Intel Xeon)."]}}